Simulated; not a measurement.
{"formula": "Ag2CdGeTe2Se2", "space_group": "C2", "property": "point defect", "of": {"defect": "Sb on Ge's site"}, "method": {"name": "HSE06 supercell at one k-point, with the atoms held where r²SCAN+rVV10 left them after a search in PBEsol, and corrected for its size", "program": "VASP 6.6.1, with our DFT code for the band gap and the permittivities, and pydefect 0.10.1 for the correction"}, "notes": ["Charges from +1 to −1 were calculated, in a supercell of 48 atoms whose images lie 11.5 Å apart. There, at one mean-value k-point, away from Γ, VASP relaxed eleven defect structures with PBEsol, and then, with r²SCAN+rVV10, the best at each charge that the defect held. A relaxation stops, often at its first step in the second functional, once it is predicted to gain under 4 meV more in the first or 8 meV in the second, and that gain is counted. One that runs out of steps may have up to 50 meV left. The size correction (after Kumagai and Oba) uses a static permittivity of 11.1 to 12.1 by axis, from our DFT code's perturbation theory with r²SCAN. That functional gives this crystal a direct gap of only 0.35 eV, so the permittivity is a rough one, from a coarse k-mesh that avoids the points of high symmetry.", "Only the nearest neighbours are listed, so longer bonds may be left out.", "The remaining notes are on the crystal's structure and ground state.", "The ground state's two gaps alone don't show whether spin–orbit coupling has inverted the bands.", "r²SCAN+rVV10 puts Cu's and Ag's filled d levels too high, so such a compound's gap is typically 0.6 to 1.1 eV too narrow, and can close.", "With spin–orbit coupling a gap in r²SCAN+rVV10 is usually too narrow, unless the bands are inverted, so it needn't be nearer the real one than the gap without."], "caution": "Some of these results are doubtful; see the notes after them.", "values": {"host_band_gap_eV": 0.8, "stable_charges": [1, 0], "transition_levels": [{"charges": "+1/0", "above_valence_band_eV": 0.67, "below_conduction_band_eV": 0.13}]}, "structure": {"cell": {"a": 13.625, "b": 6.096, "c": 6.067, "beta": 115.02}, "sites": [["Ag", "4c", 0.2481, 0, 0.2837], ["Cd", "2a", 0, 0.5347, 0], ["Ge", "2b", 0, 0.0522, 0.5], ["Te", "4c", 0.1307, 0.7986, 0.8459], ["Se", "4c", 0.114, 0.2608, 0.3693]], "relaxed_in": "r²SCAN+rVV10", "starting_structure": "a calculated one from the Open Quantum Materials Database"}, "ground_state": {"method": "r²SCAN+rVV10", "program": "our DFT code", "energy_above_hull_meV_per_atom": 34, "magnetic_order": "none"}, "notes_on_the_results": {"notes": ["VASP then ran HSE06 on three of the defect's structures and on the perfect cell, with the atoms held. Those are the states that were stable in r²SCAN or might become so, and the hybrid hasn't tested any other charge. The valence-band top is the perfect cell's highest level, moved by r²SCAN's step from its k-point to the true top, and the gap of 0.8 eV is HSE06's by our DFT code. These values leave out spin–orbit coupling, which narrows the ground state's gap by 0.11 eV.", "As the Fermi level rises through the gap, the defect's charge goes from +1 to 0. (+1/0) lies 0.67 eV above the valence-band top and 0.13 eV below the conduction-band bottom. No negative state was found to be stable in the gap (though the crossing (0/−1) lies only 0.15 eV inside the conduction band).", "Counting from the valence-band top, the study from r²SCAN+rVV10's energies, in the same gap, has (+1/0) at 0.49 eV.", "At a charge of +1, it has 2 Se at 2.55 Å and 2 Te at 2.78 Å, where Ge had 2 Se at 2.39 Å and 2 Te at 2.61 Å. At a charge of 0, with one unpaired electron and 60% of the atoms' spin on two Se and one Te, it has 2 Se at 2.69 Å and 2 Te at 2.86 Å, where Ge had 2 Se at 2.39 Å and 2 Te at 2.61 Å.", "Not every starting structure settled in the search for a distortion that traps an electron at a charge of +1, so a lower state at a charge of 0 may have been missed."], "on_the_method": {"known_error": "Twenty donors' levels were 0.13 eV from measured ones on average, but the eight deeper than 0.1 eV were 0.3 off and the worst 1.2."}}, "run_times": {"this_property": ["Our DFT code, r²SCAN single point, 2 runs (8 atoms): 8 s (48 k-points) and 28 s (180 k-points) on 4 vCPUs (Intel Xeon 6975P-C).", "Our DFT code, r²SCAN single point with band energies, 2 runs (8 atoms, 96 k-points): 15 s (bands at 5 k-points) and 68 s (bands at 185 k-points) on 4 vCPUs (Intel Xeon 6975P-C).", "Our DFT code, HSE06 single point with band energies (8 atoms, 75 k-points, bands at 2 k-points): 2.5 min on 16 vCPUs (AMD EPYC).", "Our DFT code, HSE06 single point (8 atoms, 75 k-points): 2.0 min on 16 vCPUs (AMD EPYC).", "Our DFT code, r²SCAN single point with band energies (8 atoms, 75 k-points, bands at 4 k-points): 16 s on 4 vCPUs (AMD EPYC).", "Our DFT code, r²SCAN DFPT permittivity and Born charges with their ground state (8 atoms, 32 k-points): 2.2 min on 16 vCPUs (AMD EPYC).", "Our DFT code, r²SCAN DFPT Γ-point phonons with their ground state (8 atoms, 32 k-points): 26 s on 16 vCPUs (AMD EPYC).", "pydefect, finite-size charge corrections, 18 runs: 2 to 3 s each on 4 vCPUs (AMD EPYC), summing to 44 s.", "Its runs, timed or not, include those on the perfect crystal, and the semilocal search for the defect's structures."]}}